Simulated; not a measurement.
{"formula": "Na2OsO5(O2)", "space_group": "P2_1", "property": "electric field gradients and quadrupole couplings", "method": {"name": "r²SCAN", "program": "dft", "known_error": "These runs use the DFT code's usual PAW data, as the ground state did."}, "notes": ["The gradients are for atoms at rest. Vzz is the tensor's principal value of largest size. A coupling is the size of eQVzz/h, for the isotope's tabulated quadrupole moment Q (Stone, IAEA, INDC(NDS)-0833, 2021). A site's number counts its element's sites in the structure's order.", "Spin–orbit coupling is left out, which can move the gradients at and beside Os. In our tests it moved some heavy elements' by next to nothing, and Bi's in Bi₂Se₃ by over half.", "We haven't compared a gradient at Os with measurement, so the known error doesn't cover it.", "The gradients are those of the magnetic state, whose order, uneven filling of the orbitals or slight distortion can give a site a gradient or an asymmetry that the structure's symmetry forbids. Where it makes a site's atoms differ, the largest is given. An NQR line leaves out the hyperfine field of that order, which would split it.", "The remaining notes are on the crystal's structure and ground state.", "Where the moments lie on non-metals, the gap in r²SCAN can be far narrower than a hybrid functional's.", "r²SCAN can choose the wrong magnetic order, or give one to a crystal that really has none."], "caution": "Some of these results are doubtful; see the notes after them.", "structure": {"cell": {"a": 6.102, "b": 8.458, "c": 6.391, "beta": 88.32}, "sites": [["Na", "2a", 0.055, 0, 0.328], ["Na", "2a", 0.2443, 0.3673, 0.188], ["Os", "2a", 0.2507, 0.1485, 0.7558], ["O", "2a", 0.0602, 0.9981, 0.6913], ["O", "2a", 0.198, 0.1036, 0.0269], ["O", "2a", 0.2093, 0.3512, 0.8259], ["O", "2a", 0.2398, 0.212, 0.4873], ["O", "2a", 0.283, 0.6842, 0.6672], ["O", "2a", 0.358, 0.7241, 0.8314], ["O", "2a", 0.4788, 0.586, 0.2538]], "relaxed_in": "r²SCAN", "starting_structure": "a calculated one from the Alexandria database"}, "values": {"sites": {"Na1": {"Vzz_1e21_V_per_m2": 2.36, "asymmetry": 0.18, "isotope": "23Na", "quadrupole_coupling_size_MHz": 5.94, "highest_NQR_line_MHz": 2.99}, "Na2": {"Vzz_1e21_V_per_m2": 0.78, "asymmetry": 0.87, "isotope": "23Na", "quadrupole_coupling_size_MHz": 1.97, "highest_NQR_line_MHz": 1.1}, "Os": {"Vzz_1e21_V_per_m2": -45.6, "asymmetry": 0.56, "Vzz_axis": "towards a neighbouring O", "isotope": "189Os", "quadrupole_coupling_size_MHz": 949, "highest_NQR_line_MHz": 499}, "O1": {"Vzz_1e21_V_per_m2": 9.27, "asymmetry": 0.74, "isotope": "17O", "quadrupole_coupling_size_MHz": 5.74, "highest_NQR_line_MHz": 1.58}, "O2": {"Vzz_1e21_V_per_m2": 4.22, "asymmetry": 0.58, "isotope": "17O", "quadrupole_coupling_size_MHz": 2.61, "highest_NQR_line_MHz": 0.741}, "O3": {"Vzz_1e21_V_per_m2": 9.54, "asymmetry": 0.88, "isotope": "17O", "quadrupole_coupling_size_MHz": 5.91, "highest_NQR_line_MHz": 1.59}, "O4": {"Vzz_1e21_V_per_m2": 4.63, "asymmetry": 0.21, "isotope": "17O", "quadrupole_coupling_size_MHz": 2.87, "highest_NQR_line_MHz": 0.853}, "O5": {"Vzz_1e21_V_per_m2": 14.0, "asymmetry": 0.06, "isotope": "17O", "quadrupole_coupling_size_MHz": 8.64, "highest_NQR_line_MHz": 2.59}, "O6": {"Vzz_1e21_V_per_m2": 14.0, "asymmetry": 0.07, "isotope": "17O", "quadrupole_coupling_size_MHz": 8.64, "highest_NQR_line_MHz": 2.59}, "O7": {"Vzz_1e21_V_per_m2": 7.38, "asymmetry": 0.32, "isotope": "17O", "quadrupole_coupling_size_MHz": 4.57, "highest_NQR_line_MHz": 1.34}}}, "ground_state": {"method": "r²SCAN", "program": "dft", "energy_above_hull_meV_per_atom": 33, "magnetic_order": "ferromagnetic", "kind_of_order_is_decided_in_this_method": false}, "notes_on_the_results": {"notes": ["By Löwdin's projections in the DFT code, Os's d orbitals hold 5.39 electrons, and dxy + dx²−y² − (dxz + dyz)/2 − dz² is +0.05, with z along the axis of Vzz. These counts move charge from anions to cations, so they compare only between sites with like neighbours, and to about 0.03 electron. A positive imbalance makes Vzz more positive, but uneven p orbitals, which aren't counted, often outweigh it.", "Where the asymmetry is near 1, Vzz's sign and axis say little.", "The remaining notes are on the crystal's structure and ground state.", "Learned potentials relaxed some other structures of this formula and put them higher, and DFT didn't calculate them, so one may still be lower.", "The magnetic order is undecided, since the lowest states are too close to rank with confidence.", "The gap depends on the order: in r²SCAN and on the same k-points, another state, with opposed spins and no net moment, has a gap that is 0.05 eV wider."]}, "run_times": {"this_property": ["r²SCAN single point with electric field gradients (20 atoms, 108 k-points, spin-polarised): 3.8 min on 4 vCPUs (Intel Xeon).", "r²SCAN single point (20 atoms, 108 k-points, spin-polarised): 28 s on 16 vCPUs (AMD EPYC).", "Together these used 23 vCPU-minutes."]}}